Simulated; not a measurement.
{"step": "cyclo[CH2CH2CH2CHCHCH]* → chd* + H*", "abbreviations": {"chd": "1,3-cyclohexadiene, C6H8"}, "face": "tetragonal MoSi₂(112)", "about": "Part of a network of reactions for the thermal atomic layer deposition of MoSi2 on itself. The slab was cut from the crystal at rev-vdW-DF2's lattice (a = 3.215, c = 7.867 Å), and is 8.3 Å thick, with its lowest 57% of atoms held and Si outermost. In rev-vdW-DF2 it had the lowest surface energy of 19 endings of 9 low-index faces that aren't polar, each in its smallest cell, at chemical potentials midway between those of the film's equilibria with its two neighbouring solids. In rev-vdW-DF2's tests of this slab with Cl, CO and an adatom, a finer k-mesh than the energies' moved an energy of adsorption by up to 0.02 eV (1.8%), a wider cell (where the site was the same) by 0.03 eV (2.3%), and more held layers by 0.09 eV (7.4%), where the percentages are of those energies' mean size. Its outer atoms shift off their symmetric places, in patterns that lie within 0.02 eV a cell of one another. The film is taken to be this form of the crystal, though it may grow in another, or be amorphous.", "method": "Plane-wave PAW DFT in our DFT code. rev-vdW-DF2 made the structures and vibrations, from starts that learned potentials proposed, and r²SCAN+rVV10, optB88-vdW and RPBE are single points on those structures. optB88-vdW is close kin to rev-vdW-DF2, so their agreement shows little, and RPBE has no dispersion, so it binds large fragments too weakly. A star marks what is adsorbed. Each fragment is alone in its cell on a clean face, where a film that grows is crowded and rough. Energies are electronic, with no zero-point energy unless they say so. The slab is Mo24Si60, with its lowest 48 atoms held, in a cell of 1.24 nm² by 25 Å, with a dipole correction. Its k-mesh is 2×2 shifted for structures and 3×3 for energies, which are extrapolated from a Gaussian smearing of 0.2 eV. Each energy had a search for lower electronic states. rev-vdW-DF2's also tested for a magnet, and the other methods have spin only where it found one. Wavenumbers are with the slab held still, so by the reduced mass the stretch of a bond to one of its atoms is too low, by up to about half where that atom is much the lighter. Reactants and products are each at their lowest found, and apart, from runs that aren't among those timed here. Atoms count as bonded within 1.22 times the sum of their covalent radii plus 0.1 Å, and hollows of different stacking aren't told apart.", "search": "The learned potential PET-MAD began 18 scans and 40 guesses with the bonds half made, and refined the lowest, which it also tried at 24 other places. Another learned potential climbed from 32 copies of the lowest tops. DFT tried 3 of the lowest paths, and a lower one may exist. Moves between sites and conformers are taken to be faster than the step. One calculator jumped between all these structures, which is the likely cause of any warning on its trajectory's energy.", "known_errors": ["Against 15 barriers of small molecules on Ru, Rh, Ir and NiAl, derived from measurements (three are those of functionals that match molecular beams, one of them RPBE), the mean absolute error was 0.41 eV (46% of the mean size) in rev-vdW-DF2, 0.50 (55%) in r²SCAN+rVV10, 0.35 (39%) in optB88-vdW and 0.16 (18%) in RPBE. On average rev-vdW-DF2 put the 7 from the gas 0.56 eV (77%) too low, the 5 splittings on the surface 0.29 eV (31%) too low and the 3 recombinations 0.28 eV (22%) too high. In rev-vdW-DF2, 29 differences between them of over 0.2 eV (0.87 on average) were 58% off, and 86% had the right sign. So rev-vdW-DF2 missed our pass mark (0.2 eV and 25%, with differences under 50% off and 85% right in sign). RPBE met it. Trends between faces are barely tested. No measured case had a halogen, a precursor or a large ligand, or was on Mo or a silicide.", "A random 162 steps were searched again on PET-MAD alone, about three times as hard and from another seed. In rev-vdW-DF2 its top was over 0.1 eV lower (about 14% of a typical barrier) in 24, and that much higher in 11. Only 10 of the lower ones were converged saddles that lead to the products, and those were at most 0.5 eV lower.", "As a test of the program alone, VASP made r²SCAN+rVV10 single points on the same structures for 1099 steps of smaller fragments without spin. Its barriers differed from our DFT code's by a mean 0.004 eV (0.6% of their mean size), and by at most 0.03."], "outcome": "The top is a saddle that was converged on DFT's forces, with a negative curvature along its mode. DFT relaxations from its two sides gave the structures before and after it. Those could stop at 0.05 eV/Å, so either may be a shelf and no true minimum.", "top_above_the_reactants_eV": {"rev-vdW-DF2": 0.91, "r²SCAN+rVV10": 0.97, "optB88-vdW": 0.85, "RPBE": 0.84, "range": "0.13 eV, 15% of their mean size (0.12 eV without RPBE)"}, "reaction_energy_eV": {"rev-vdW-DF2": -0.27, "r²SCAN+rVV10": -0.3, "optB88-vdW": -0.32, "RPBE": -0.25, "range": "0.07 eV, 25% of their mean size (0.05 eV without RPBE)", "signs": "agree"}, "rates": {"about": "By transition-state theory, at kT/h over the highest in free energy of the top and the two sides, with no tunnelling, diffusion or count of equivalent paths. Where two fragments meet, a constant is per site, and is to be multiplied by both coverages. The adsorbate's atoms vibrate harmonically on a rigid slab, with imaginary modes and those under 50 cm⁻¹ raised to that, which understates the entropy of what is loosely bound.", "°C": [200, 300, 400], "forward": {"rev-vdW-DF2_zero_point_change_to_the_top_eV": -0.17, "rev-vdW-DF2_prefactor_over_the_top_at_300_°C_per_s": "4.4e+13", "log10_rate_constant_per_s": {"rev-vdW-DF2": [5.7, 7.1, 8.2], "r²SCAN+rVV10": [5.0, 6.6, 7.7], "optB88-vdW": [6.2, 7.6, 8.6], "RPBE": [6.4, 7.8, 8.7], "range": [1.4, 1.2, 1.0], "range_without_RPBE": [1.2, 1.0, 0.9]}}, "backward": {"rev-vdW-DF2_zero_point_change_to_the_top_eV": -0.06, "rev-vdW-DF2_prefactor_over_the_top_at_300_°C_per_s": "2.3e+13", "log10_rate_constant_per_s": {"rev-vdW-DF2": [1.4, 3.5, 5.0], "r²SCAN+rVV10": [0.5, 2.8, 4.4], "optB88-vdW": [1.4, 3.6, 5.1], "RPBE": [2.4, 4.4, 5.8], "range": [1.9, 1.6, 1.4], "range_without_RPBE": [0.9, 0.8, 0.7]}}}, "in_rev-vdW-DF2": {"apart": {"cyclo[CH2CH2CH2CHCHCH]*": "C to 1 Si (×3)", "chd*": "C to 1 Si (×2)", "H*": "H to 1 Si"}, "along_the_path": {"before": {"eV_against_the_top_on_the_structures_mesh": -0.82, "parting_C11–H12_Å": 1.11, "bonded": "C to 1 Si"}, "top": {"eV_against_the_top_on_the_structures_mesh": 0.0, "parting_C11–H12_Å": 1.84, "bonded": "C to 1 Si; H to 1 Si"}, "after": {"eV_against_the_top_on_the_structures_mesh": -0.09, "parting_C11–H12_Å": 2.82, "bonded": "C to 1 Si; H to 1 Si"}}, "at_the_top": {"bonds_to_the_slab_Å": {"C3–Si(s)": [2.01], "H12–Si(s)": [1.57]}, "own_bonds_Å": {"C1–C3": 1.45, "C3–C5": 1.53, "C5–C8": 1.54, "C8–C11": 1.5, "C1–C14": 1.39, "C11–C14": 1.4}, "bader_charge_e": -0.84, "bader_charges_e": {"C1": -0.05, "C3": -0.49, "C5": 0.05, "C8": 0.03, "C11": -0.04, "C14": -0.01}, "work_function_eV": {"clean": 4.58, "with_it": 3.98}, "largest_move_of_a_slab_atom_Å": 0.54, "wavenumbers_cm-1": "328i 68 91 104 168 185 250 330 434 519 537 555 668 714 739 802 820 884 908 945 956 988 1029 1067 1115 1135 1159 1212 1277 1310 1324 1369 1393 1422 1427 1467 1591 2764 2913 2932 2963 2964 3065 3077 3086", "structure_Å": "C1 0.00 0.00 2.47; H2 -0.34 -1.03 2.36; C3 1.38 0.32 2.13; H4 2.06 -0.53 2.34; C5 1.87 1.62 2.77; H6 2.08 1.42 3.83; H7 2.83 1.94 2.31; C8 0.84 2.75 2.66; H9 1.15 3.61 3.29; H10 0.84 3.16 1.62; C11 -0.54 2.31 3.01; H12 -1.45 3.10 1.62; H13 -1.19 2.99 3.58; C14 -0.90 0.96 2.91; H15 -1.92 0.66 3.17; Si(s) 1.45 0.31 0.12; Si(s) -1.69 3.39 0.09"}}, "run_times": ["a search for a fragment's poses with the learned potential PET-MAD (99 atoms): 688 s on 16 vCPUs (AMD EPYC).", "a search for a step's saddles with the learned potential PET-MAD (99 atoms): 1,675 s on 16 vCPUs (AMD EPYC).", "rev-vdW-DF2 search for a saddle and its ends in our DFT code, with the learned potential PET-MAD choosing the steps, 2 runs (99 atoms): 544 to 766 s each on 16 vCPUs (AMD EPYC).", "rev-vdW-DF2 relaxation of a slab in our DFT code (84 atoms): 23 s on 16 vCPUs (AMD EPYC).", "rev-vdW-DF2 single point on a slab in our DFT code, with a search for lower electronic states, 3 runs (84 to 99 atoms): 16 to 216 s each on 16 vCPUs (AMD EPYC).", "r²SCAN+rVV10 single point on a slab in our DFT code, with a search for lower electronic states, 2 runs (84 to 99 atoms): 92 to 165 s each on 16 vCPUs (AMD EPYC).", "optB88-vdW single point on a slab in our DFT code, with a search for lower electronic states, 2 runs (84 to 99 atoms): 29 to 58 s each on 16 vCPUs (AMD EPYC).", "RPBE single point on a slab in our DFT code, with a search for lower electronic states, 2 runs (84 to 99 atoms): 39 to 41 s each on 16 vCPUs (AMD EPYC).", "searches for saddles and their ends with a learned potential, and not DFT (99 atoms): 26 s on one shared H100.", "rev-vdW-DF2 force constants of an adsorbate by finite differences in our DFT code, 3 runs (99 atoms): 443 to 538 s each on 16 vCPUs (AMD EPYC)."]}